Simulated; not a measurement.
{"formula": "La3Mg5", "space_group": "Im-3m", "property": "optical response and colour of a metal", "method": {"name": "r²SCAN", "program": "dft", "known_error": "In our tests on 21 metals, its reflectance near 633 nm missed the measured one by 4 percentage points in the median, but by 19 to 28 in copper, TiN and AuAl₂, and in an earlier test by 38 in VN."}, "notes": ["The spectrum is that of independent particles, without local fields or spin–orbit coupling. The free electrons' damping isn't calculated, but taken as 0.1 eV. The transitions between bands are smeared by 0.1 eV, and their lifetimes, which would smooth peaks and dips, are left out.", "A reflectance is a flat surface's at normal incidence, and the colour is that of its mirror reflection in daylight. They and ε are means over polarisations. The film is free-standing and has that mean ε, and the sunlight is AM1.5G. The sphere is far smaller than the wavelength, and a value for a range is a mean over photon energy. The dip is the lowest clear local minimum from 390 to 750 nm, and its place is only rough.", "r²SCAN misplaces the f levels of La, so the transitions from or to them are unreliable.", "The lowest plasmon is taken as the first energy at which ε₁ rises through zero with an ε₂ under 2, or under 5 if that zero is sharp. The strongest peak of energy loss can lie far higher. Over 8 eV ε₁ often grazes zero, so the plasmon can be many eV wide, and another zero could have counted. Its energy hasn't been tested against measurement."], "caution": "The crystal's structure or ground state is in some doubt; see the notes after the results.", "values": {"unscreened_plasma_energy_of_free_electrons_eV": 2.77, "lowest_plasmon_eV": 10.44, "interband_onset_eV": null, "reflectance_percent": {"450 nm": 60, "550 nm": 59, "633 nm": 59, "650 nm": 59}, "permittivity_at_633_nm": {"ε1": -5.9, "ε2": 16}, "dip_in_reflectance": {"wavelength_nm": 580, "reflectance_percent": 55}, "interband_ε2": {"0.5 eV": 82, "0.75 eV": 51, "1 eV": 48, "1.25 eV": 33, "1.5 eV": 19, "2 eV": 15, "3 eV": 7.7, "5 eV": 6.8}, "plasmonic_quality_−ε1/ε2_at_633_nm": 0.37, "colour_CIELAB": {"L*": 81, "a*": -4, "b*": -1, "C*": 4}, "sunlight_absorbed_by_an_opaque_piece_percent": 36, "daylight_through_a_10_nm_film_percent": 26, "absorption_of_a_small_sphere_in_water_um2_per_um3": {"400 to 700 nm": 22, "700 to 1350 nm": 5.4}, "mean_interband_ε2_from_800_to_2500_nm": 44}, "structure": {"cell": {"a": 7.83}, "sites": [["La", "6b", 0, 0.5, 0.5], ["Mg", "2a", 0, 0, 0], ["Mg", "8c", 0.25, 0.25, 0.25]], "relaxed_in": "r²SCAN", "starting_structure": "a calculated one from the Alexandria database"}, "ground_state": {"method": "r²SCAN", "program": "dft", "energy_above_hull_meV_per_atom": 94, "magnetic_order": "none"}, "notes_on_the_results": {"notes": ["The mean ε₁ first rises through zero at 4.32 eV, but with an ε₂ of 4.0 that is too damped to count as a plasmon. With such a loss a zero counts only if its width is under a fifth of its energy, and this one's width is 0.92 eV. The lowest zero that is sharp, or has little loss, is the plasmon at 10.44 eV.", "Up to 8 eV, the mean ε₂ of the transitions between bands has a local peak of 7.9 at 4.8 eV. It is already over 1 at 0.3 eV, the lowest energy that is looked at, so no onset is given. A clear window, in which it stays under 1 just above the plasmon, is looked for only where the plasmon lies under 5 eV.", "Between 0.5 and 5 eV, a small sphere of it in water absorbs with its most prominent peak at 3.95 eV, where its cross-section for each volume is 113 μm² per μm³ and ε is −2.6 + 3.5i. The sphere's plasmon needs ε₁ near −3.5 and a small ε₂.", "The remaining notes are on the crystal's structure and ground state.", "Another structure of this formula, one from Alexandria in space group Cmmm, lies 28 meV per atom below the crystal."]}, "run_times": {"this_property": ["r²SCAN single point with independent-particle optics (8 atoms, 7×7×7 k-mesh, 144 bands, k·p interpolation between the k-points): 36 s on 4 vCPUs (Intel Xeon)."]}}